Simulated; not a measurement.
{"material": "P4/nmm LaOF(001) on Fm-3m NbN(100)", "what": "A dielectric film's permittivity, and the inverse capacitance of its ideal interface, calculated in r²SCAN+rVV10", "check_against_measurements": "The interface capacitance from this method failed its check against measurements, so it is only an ideal, abrupt interface's and shouldn't be taken for a real device's. On six measured capacitors it did worse than guessing, being about 60 m²/F too low for two of amorphous Al₂O₃, for which sapphire stood in, and from 7 too low to 9 too high for the others. The permittivities were far better than guessing, but also missed the bars that were set beforehand: the static one through a few crystals with soft modes, and the electronic one narrowly.", "cell": {"method": "Both lattices are from r²SCAN+rVV10 in VASP, and the electrode is strained to fit the film. This is the pair's smallest fit, whose faces needn't be those that would grow. The learned potential PET-MAD, with D3's dispersion, relaxed 32 placings and chose the endings and how the two lie. r²SCAN+rVV10 in our DFT code then relaxed the stack to 0.01 eV/Å, within any symmetry that it nearly had, and with the electrode's last 3 Å held where that potential left it. The DFT runs have no spin. It wasn't searched for unstable modes, and nothing tests whether the two would react.", "film": {"bulk_lattice_lengths_A": [4.059, 4.059, 5.797], "atoms": 120, "thickness_between_outer_atoms_A": 22.6, "plane_at_the_interface_before_relaxing": "5 F"}, "electrode": {"bulk_lattice_lengths_A": [4.404, 4.404, 4.404], "atoms": 80, "thickness_between_outer_atoms_A": 9.1, "plane_at_the_interface_before_relaxing": "8 Nb and 8 N", "strain_in_the_plane": "+3.0% and +3.0%"}, "shortest_distance_across": "2.11 Å, from the electrode's Nb to the film's F"}, "definitions": "The permittivity is along the film's normal. For a film of thickness t, 1/C per area is t/(ε ε₀) plus this one interface's inverse capacitance, and a capacitor's other interface adds its own. t counts from where the film would begin if all its atoms had the density of its middle, and each Å by which that plane is moved into the film adds 11.29/ε m²/F. A negative value only means that the film acts thinner than t. The added oxide thickness is the same quantity in Å of SiO₂. The electrode's imperfect screening is included. A small part of that, the Fermi level's rise within its bands, was worked out from its levels outside the program. Here t counts from 1.25 Å above the electrode's highest atom. Our DFT code's own output counts t from the input's dielectric_boundary, midway between the two sides, and lacks that small part, so it prints another value.", "with_relaxed_ions": {"method": "r²SCAN+rVV10, on 3×3 k-points with 0.15 eV of Gaussian smearing. A charged sheet over the film draws in 3×10¹² electrons per cm², and the values come from a straight line through the potential's change in the film. The ions relax in its field, at 0 K, with the film free along its normal and in shear but clamped in its plane. Constant forces cancel those that the first relaxation left.", "program": "Our DFT code (PAW, 500 eV)", "known_error": "The permittivity was a median of 4% from measurements at room temperature, on 39 crystals, but four of the five measured above 30 came out 18 to 110% too high. The inverse capacitance failed its check, and in trials on about 40 stacks a thicker film, a tighter relaxation or an electrode's finer k-mesh moved it by up to 0.8 m²/F, but for one that then fell into another structure.", "warnings": ["Some of these results are doubtful; see the notes after them."], "errors_from_the_lines_bend_and_any_leak_alone": {"permittivity": 0.5, "inverse_capacitance_m2_per_F": 0.6}, "static_permittivity": 10.7, "inverse_interface_capacitance_m2_per_F": -0.5, "added_oxide_thickness_A": -0.2, "notes_on_the_results": {"warnings": ["The gate stack's results may be inaccurate because the permittivity varies by 4.9% near the middle of the film. Use a thicker film of one material."]}}, "with_frozen_ions": {"method": "r²SCAN+rVV10, on 3×3 k-points with 0.15 eV of Gaussian smearing. A charged sheet over the film draws in 3×10¹² electrons per cm², and the values come from a straight line through the potential's change in the film. The ions are frozen.", "program": "Our DFT code (PAW, 500 eV)", "known_error": "The permittivity was 5% too high on average, against 36 measured crystals. This inverse capacitance wasn't compared with measurements. A k-mesh twice as fine moved it by up to 0.3 m²/F on ten electrodes. VASP repeated it within 0.5 on five of the six stacks that had a value in both codes.", "warnings": ["Some of these results are doubtful; see the notes after them."], "errors_from_the_lines_bend_and_any_leak_alone": {"permittivity": 0.06, "inverse_capacitance_m2_per_F": 0.8}, "electronic_permittivity": 3.15, "inverse_interface_capacitance_m2_per_F": -1.3, "added_oxide_thickness_A": -0.4, "notes_on_the_results": {"warnings": ["The gate stack's results may be inaccurate because the permittivity varies by 1.8% near the middle of the film. Use a thicker film of one material."]}}, "bulk_crystal": {"method": "The dielectric response of the film's bulk crystal in r²SCAN+rVV10, along the film's normal, at 0 K and in a fixed cell", "program": "our DFT code", "known_error": "Against measurements, the electronic value was 5% too high on average (41 crystals). The static one was a median of 5% off (43), but up to 60% too high where a mode is soft, and over three times too high in rutile.", "pressure_at_this_lattice_GPa": 0.3, "static_permittivity": 10.7, "electronic_permittivity": 3.15}, "structure": {"about": "As relaxed above. The first 120 atoms are the film's.", "cell_in_the_plane_A": [[4.059, 8.117], [-8.117, 4.059]], "symbols": "F La O O La F F La O O La F F La O O La F F La O O La F F La O O La F F La O O La F F La O O La F F La O O La F F La O O La F F La O O La F F La O O La F F La O O La F F La O O La F F La O O La F F La O O La F F La O O La F F La O O La F F La O O La F F La O O La F F La O O La F Nb N Nb N Nb N Nb N Nb N Nb N Nb N Nb N Nb N Nb N Nb N Nb N Nb N Nb N Nb N Nb N Nb N Nb N Nb N Nb N Nb N Nb N Nb N Nb N Nb N Nb N Nb N Nb N Nb N Nb N Nb N Nb N Nb N Nb N Nb N Nb N Nb N Nb N Nb N Nb N", "positions_A": "-3.93 4.04 39.27; -3.94 6.07 37.93; -3.94 4.04 36.53; -1.91 6.07 36.80; -1.92 4.04 35.40; -3.94 4.04 33.69; -1.92 6.07 33.81; -3.95 6.07 32.10; -3.95 4.04 30.82; -1.92 6.07 30.86; -1.92 4.04 29.59; -3.95 4.04 27.93; -1.92 6.07 27.95; -3.95 6.07 26.30; -3.95 4.04 25.03; -1.92 6.07 25.05; -1.91 4.04 23.78; -3.95 4.02 22.14; -1.90 6.07 22.16; -3.93 6.06 20.57; -3.92 4.03 19.25; -1.90 6.13 19.29; -1.92 4.17 18.00; -3.56 6.14 16.98; -3.93 8.10 39.27; -3.94 10.13 37.93; -3.94 8.10 36.53; -1.91 10.13 36.80; -1.92 8.10 35.40; -3.94 8.10 33.69; -1.92 10.13 33.81; -3.95 10.13 32.10; -3.95 8.10 30.82; -1.92 10.13 30.87; -1.92 8.10 29.59; -3.95 8.10 27.93; -1.92 10.13 27.95; -3.95 10.13 26.30; -3.95 8.10 25.04; -1.92 10.13 25.06; -1.92 8.10 23.78; -3.96 8.11 22.16; -1.93 10.13 22.17; -4.01 10.14 20.48; -4.00 8.07 19.31; -1.98 10.10 19.34; -2.11 8.13 17.95; -1.38 10.10 16.74; -7.99 4.04 39.27; 0.12 2.01 37.93; 0.11 -0.02 36.53; -5.97 6.07 36.80; -5.97 4.04 35.40; 0.11 -0.02 33.69; -5.97 6.07 33.81; 0.11 2.01 32.10; 0.11 -0.02 30.82; -5.98 6.07 30.87; -5.98 4.04 29.59; 0.11 -0.02 27.93; -5.98 6.07 27.96; 0.11 2.01 26.30; 0.11 -0.02 25.03; -5.98 6.07 25.05; -5.98 4.03 23.79; 0.10 -0.01 22.11; -5.97 6.07 22.18; 0.11 2.01 20.49; 4.15 8.10 19.16; -5.94 6.03 19.35; -5.91 3.99 18.04; -6.96 5.73 16.81; 0.12 4.04 39.27; 0.12 6.07 37.93; 0.11 4.04 36.53; 2.14 6.07 36.80; 2.14 4.04 35.40; 0.11 4.04 33.69; 2.14 6.07 33.81; 0.11 6.07 32.10; 0.11 4.04 30.82; 2.14 6.07 30.86; 2.14 4.04 29.59; 0.11 4.04 27.93; 2.14 6.07 27.95; 0.11 6.07 26.29; 0.11 4.04 25.03; 2.14 6.07 25.04; 2.14 4.04 23.78; 0.12 4.05 22.08; 2.12 6.08 22.12; 0.15 6.09 20.42; 0.13 4.04 19.13; 2.11 6.09 19.12; -5.93 7.93 17.96; -4.25 9.27 16.81; 0.13 8.10 39.27; 0.12 10.13 37.93; 0.11 8.10 36.53; -1.91 2.01 36.80; 2.14 8.10 35.40; 0.11 8.10 33.69; -1.92 2.01 33.81; 0.11 10.13 32.10; 0.11 8.10 30.82; -1.92 2.01 30.86; 2.14 8.10 29.59; 0.11 8.10 27.93; -1.92 2.01 27.95; 0.11 10.13 26.30; 0.11 8.10 25.02; -1.92 2.01 25.05; 2.14 8.10 23.78; 0.12 8.09 22.08; -1.92 2.01 22.16; 0.10 10.11 20.49; 0.10 8.14 19.08; -1.90 2.01 19.30; 2.11 8.20 18.00; -2.64 2.36 16.72; 0.51 4.08 6.26; -5.57 7.13 6.00; -5.58 7.13 8.17; 0.51 4.09 8.33; 0.56 3.91 10.49; -5.50 7.14 10.46; -5.75 7.04 12.69; 0.48 4.23 12.61; 0.51 4.24 14.63; -5.58 7.21 14.92; 2.54 8.14 6.26; -3.54 11.19 6.00; -3.55 11.19 8.17; 2.54 8.14 8.33; 2.66 8.00 10.47; -3.36 11.23 10.36; -3.73 11.10 12.51; 2.49 8.31 12.53; 2.53 8.01 14.52; -3.64 11.21 14.77; -6.59 5.10 6.26; -4.56 4.08 6.00; -4.56 4.08 8.17; -6.59 5.10 8.33; -6.68 5.23 10.52; -4.57 4.15 10.47; -4.54 3.93 12.75; -6.55 4.91 12.60; -6.63 5.35 14.66; -4.67 4.16 15.02; -3.55 6.11 6.26; -1.52 5.10 6.00; -1.52 5.10 8.17; -3.55 6.11 8.33; -3.39 6.24 10.55; -1.51 5.05 10.49; -1.56 5.22 12.74; -3.69 6.01 12.66; -3.45 5.99 14.75; -1.52 4.98 15.10; -4.56 9.15 6.26; -2.53 8.14 6.00; -2.53 8.14 8.17; -4.56 9.16 8.33; -4.54 9.35 10.54; -2.57 8.31 10.38; -2.47 7.91 12.55; -4.54 8.97 12.63; -4.71 9.24 14.68; -2.48 7.99 14.82; -1.52 10.17 6.26; 0.51 9.16 6.00; 0.51 9.16 8.17; -1.52 10.17 8.33; -1.34 10.19 10.51; 0.59 8.99 10.35; 0.45 9.33 12.49; -1.68 10.10 12.59; -1.35 10.28 14.63; 0.47 9.12 14.67; -2.53 3.07 6.26; -0.50 2.05 6.00; -0.50 2.05 8.17; -2.53 3.07 8.33; -2.71 2.96 10.52; -0.64 2.03 10.36; -0.30 2.12 12.53; -2.38 3.14 12.60; -2.70 3.05 14.66; -0.51 2.07 14.68; -0.50 7.12 6.26; 1.53 6.11 6.00; 1.53 6.11 8.17; -0.50 7.13 8.33; -0.70 7.12 10.50; 1.48 6.08 10.46; 1.66 6.15 12.67; -0.35 7.19 12.59; -0.54 6.97 14.62; 1.49 6.20 15.08"}, "run_times": ["structure search with the learned potential PET-MAD and D3 (200 atoms): 329 s on 16 vCPUs (AMD EPYC).", "r²SCAN+rVV10 relaxation of the stack in our DFT code (200 atoms): 924 s on 32 vCPUs (AMD EPYC).", "r²SCAN+rVV10 gating of the stack with frozen ions in our DFT code (200 atoms): 1,083 s on 32 vCPUs (AMD EPYC).", "r²SCAN+rVV10 gating of the stack with relaxed ions in our DFT code (200 atoms): 7,055 s on 60 vCPUs (Intel Xeon).", "r²SCAN+rVV10 dielectric response of the bulk crystal in our DFT code (6 atoms): 29 s on 16 vCPUs (AMD EPYC)."]}